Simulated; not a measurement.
{"formula": "ScNi5", "space_group": "P6/mmm", "property": "phonon-limited electrical resistivity", "method": {"name": "An attempt at harmonic phonons and their coupling to each spin's electrons by linear response in PBEsol, without spin–orbit coupling, and then at the Boltzmann equation with the spins held as they came out, whose result our own script scales to the converged plasma energies", "program": "dft"}, "notes": ["Magnons and disorder of the spins are left out. They add to the resistivity and mix the two spins' currents, the more so the nearer the ordering temperature is, which isn't calculated here.", "These numbers are for spins that are held in order, which can itself make directions differ. If the real crystal orders only below 300 K, or not at all, then at 300 K its current isn't polarised, and any disordered moments may scatter more than the phonons do.", "It's in PBEsol since we don't run r²SCAN's linear response on magnets.", "The remaining notes are on the crystal's structure and ground state.", "r²SCAN can give a metal moments that are too large, or that the real one lacks, and can choose the wrong order."], "caution": "Some of these results are doubtful; see the notes after them.", "structure": {"cell": {"a": 4.701, "c": 3.916}, "sites": [["Sc", "1a", 0, 0, 0], ["Ni", "2c", "1/3", "2/3", 0], ["Ni", "3g", 0.5, 0, 0.5]], "relaxed_in": "r²SCAN", "starting_structure": "a measured one from the Crystallography Open Database"}, "values": {"resistivity_300K_microohm_cm": null}, "ground_state": {"method": "r²SCAN", "program": "dft", "energy_above_hull_meV_per_atom": 14, "magnetic_order": "ferromagnetic"}, "notes_on_the_results": {"notes": ["No value is given. Its moments change by 49% with the smearing and k-points of the linear response, so they are too fragile for it.", "Its Fermi surface has features that are too fine for the mesh. The run's numbers follow all the same. They may be far off.", "The DFT code relaxed the crystal again in PBEsol, starting from the ground state's magnetic order, where its volume is 1.3% smaller. The moments within its atoms' spheres are 39% below the ground state's, and its net moment is 1.27 μB per formula unit, against the ground state's 1.91. Linear response gave its harmonic phonons and their coupling to each spin's electrons, on a mesh that stands for a supercell 12 Å wide.", "With the spins held as they came out, the Boltzmann equation gives a perfect crystal 20.4 μΩ cm from phonons at 300 K, as the inverse of its mean conductivity. It is 23.0 in the plane of a and b, and 16.6 along c. The mean free path, weighted by the current, is 5.05 nm.", "Carriers, in PBEsol: those of the majority spin have a plasma energy of 2.98 eV and 0.96 states per eV per atom, with λ = 0.44 and λ_tr = 0.60. Those of the minority have a plasma energy of 2.90 eV and 0.59 states per eV per atom, with λ = 0.28 and λ_tr = 0.31. λ_tr counts each collision by how much it turns the current.", "By Ziman's formula, each spin's conductivity goes as its plasma energy squared over λ_tr. If only phonons scatter, and no collision flips a spin, the current's spin polarisation is then −30% in the mean over directions, and runs from −41% to −22% with the direction.", "By Drude's formula, the resistivity is scaled from the plasma energies on the Fermi surface's mesh to the converged ones. On half as many points along each axis of that mesh, it differs by up to 3%. For a spin that carries much of the current, the density of states on the mesh for the Fermi surface is 21% above the converged one, so λ is probably about as much too high. The phonons' own mesh wasn't refined. The phonons were calculated directly at none of the wavevectors that would double the primitive cell, so an instability there could be missed."], "on_the_method": {"known_error": "It leaves out magnons and disorder of the spins, and in our tests it gave 0.24 to 0.79 times the measured resistivities of seven magnets that are ordered at 300 K, and Fe's current a polarisation of 21%, against 77% measured in a film (arXiv:2412.20531). Those runs had passed the checks that this one failed."}}, "run_times": {"this_property": ["PBEsol single point, 2 runs (6 atoms, spin-polarised): 5 s (150 k-points) and 13 s (1,573 k-points) on 4 vCPUs (AMD EPYC).", "PBEsol relaxation (6 atoms, 640 k-points, spin-polarised, 6 steps): 15 s on 4 vCPUs (AMD EPYC).", "PBEsol DFPT electron–phonon coupling with its ground state and Boltzmann resistivity (6 atoms, 9×9×9 k-mesh, 3×3×3 q-mesh, 22×22×22 fine k- and q-mesh, spin-polarised): 23 min on 60 vCPUs (Intel Xeon).", "Together these used 23 vCPU-hours."]}}